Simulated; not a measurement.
{"formula": "Sc6AsSe3S2", "space_group": "C2/m", "property": "electric field gradients and quadrupole couplings", "method": {"name": "r²SCAN", "program": "dft", "known_error": "In our tests on 74 crystals, 83 quadrupole couplings of various elements lay typically 10% from the measured ones, and within 25% four times in five, though small ones can be far off."}, "notes": ["The gradients are for atoms at rest. Vzz is the tensor's principal value of largest size. A coupling is the size of eQVzz/h, for the isotope's tabulated quadrupole moment Q (Stone, IAEA, INDC(NDS)-0833, 2021). A site's number counts its element's sites in the structure's order."], "caution": "Some of these results are doubtful; see the notes after them.", "structure": {"cell": {"a": 6.562, "b": 11.371, "c": 6.65, "beta": 109.21}, "sites": [["Sc", "4i", 0.2666, 0, 0.7744], ["Sc", "8j", 0.246, 0.1703, 0.2254], ["As", "2a", 0, 0, 0], ["Se", "2d", 0, 0.5, 0.5], ["Se", "4h", 0, 0.1653, 0.5], ["S", "4g", 0, 0.3331, 0]], "relaxed_in": "r²SCAN", "starting_structure": "a calculated one from the Alexandria database"}, "values": {"sites": {"Sc1": {"Vzz_1e21_V_per_m2": -1.11, "asymmetry": 0.06, "isotope": "45Sc", "quadrupole_coupling_size_MHz": 5.93, "highest_NQR_line_MHz": 1.27}, "Sc2": {"Vzz_1e21_V_per_m2": -1.06, "asymmetry": 0.01, "isotope": "45Sc", "quadrupole_coupling_size_MHz": 5.65, "highest_NQR_line_MHz": 1.21}, "As": {"Vzz_1e21_V_per_m2": -0.32, "asymmetry": 0.98, "isotope": "75As", "quadrupole_coupling_size_MHz": 2.42, "highest_NQR_line_MHz": 1.39}, "Se1": {"Vzz_1e21_V_per_m2": -2.49, "asymmetry": 0.67}, "Se2": {"Vzz_1e21_V_per_m2": 1.99, "asymmetry": 0.7}, "S": {"Vzz_1e21_V_per_m2": -0.12, "asymmetry": 0.75, "isotope": "33S", "quadrupole_coupling_size_MHz": 0.197, "highest_NQR_line_MHz": 0.107}}}, "ground_state": {"method": "r²SCAN", "program": "dft", "energy_above_hull_meV_per_atom": 32, "magnetic_order": "none"}, "notes_on_the_results": {"notes": ["By Löwdin's projections, As's p orbital along the axis of Vzz holds 1.40 electrons, and the two across it 1.39 each on average. These counts move charge from anions to cations, so they compare only between sites with like neighbours, and to about 0.03 electron. In our tests an imbalance of under 0.2 electron followed the gradient poorly.", "At Sc1, Sc2, Se1, Se2 and S, a coarser mesh of k-points may change the gradient by up to a quarter, or by 0.04 × 10²¹ V/m² where it is small.", "Where the asymmetry is near 1, Vzz's sign and axis say little."]}, "run_times": {"this_property": ["r²SCAN single point with electric field gradients, 2 runs (12 atoms): 13 s (448 k-points) and 23 s (900 k-points) on 16 vCPUs (AMD EPYC).", "r²SCAN single point (12 atoms, 448 k-points): 17 s on 16 vCPUs (AMD EPYC).", "Together these used 14 vCPU-minutes."]}}